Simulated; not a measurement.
{"formula": "Sr2Ni2Ir", "space_group": "Immm", "property": "Bader charges", "method": {"name": "r²SCAN, with Bader's analysis of the density", "program": "our DFT code", "known_error": "In our tests on over 100 crystals, our DFT code's and VASP's mean charges of an element differed by 0.01 e in the median, and by about 0.3 e at most, in perchlorates, where our DFT code's match a calculation with all the electrons."}, "notes": ["A Bader charge is not an oxidation state: in a salt it's usually smaller, and in an alloy it also counts how the atoms share the space.", "Our own script averages the atoms' charges, and gives any maximum of the density on a bond between two like atoms of a non-metal or metalloid to those atoms.", "Electrons between the atoms, as in an electride, count as an atom's unless the density has a maximum there.", "The values leave out spin–orbit coupling."], "caution": "The crystal's structure or ground state is in some doubt; see the notes after the results.", "values": {"mean_charges_e": {"Sr": 1.27, "Ni": -0.59, "Ir": -1.37}, "mean_basin_volumes_Å3": {"Sr": 18.9, "Ni": 19.0, "Ir": 28.8}}, "structure": {"cell": {"a": 4.304, "b": 5.171, "c": 9.381}, "sites": [["Sr", "4i", 0, 0, 0.3075], ["Ni", "4g", 0, 0.2313, 0], ["Ir", "2b", 0, 0.5, 0.5]], "relaxed_in": "r²SCAN", "starting_structure": "a calculated one from the Alexandria database"}, "ground_state": {"method": "r²SCAN", "program": "our DFT code", "energy_above_hull_meV_per_atom": 46, "magnetic_order": "ferromagnetic", "kind_of_order_is_decided_in_this_method": false}, "notes_on_the_results": {"notes": ["The remaining notes are on the crystal's structure and ground state.", "The magnetic order is undecided, since the lowest states are too close to rank with confidence. DFT often gives a metal weak moments that the real one lacks, so this one's may not be real."]}, "run_times": {"this_property": ["Our DFT code, r²SCAN single point with Bader charges (5 atoms, 864 k-points, spin-polarised): 1.9 min on 4 vCPUs (AMD EPYC)."]}}